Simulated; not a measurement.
{"formula": "Ba2Ge", "space_group": "Pnma", "property": "point defect", "of": {"defect": "N on Ge's site"}, "method": {"name": "HSE06 supercell at one k-point, with the atoms held where r²SCAN left them after a search in PBEsol, and corrected for its size", "program": "VASP 6.6.1, with our DFT code for the band gap and the permittivities, and pydefect 0.10.1 for the correction", "known_error": "Twenty donors' levels were 0.13 eV from measured ones on average, but the eight deeper than 0.1 eV were 0.3 off and the worst 1.2."}, "notes": ["Only the nearest neighbours are listed, so longer bonds may be left out.", "A shallow level's depth isn't the hybrid's own, since the model takes its mass and permittivity from the study in r²SCAN."], "caution": "Some of these results are doubtful; see the notes after them.", "structure": {"cell": {"a": 8.485, "b": 5.443, "c": 10.143}, "sites": [["Ba", "4c", 0.0173, 0.25, 0.1716], ["Ba", "4c", 0.1466, 0.25, 0.5846], ["Ge", "4c", 0.2491, 0.25, 0.9017]], "relaxed_in": "r²SCAN", "starting_structure": "a measured one from the Crystallography Open Database"}, "values": {"host_band_gap_eV": 0.31, "stable_charges": [1, 0], "further_charges_may_be_stable": true, "transition_levels": [{"charges": "+1/0", "above_valence_band_eV": 0.31, "below_conduction_band_eV": 0.0, "kind": "shallow donor"}]}, "ground_state": {"method": "r²SCAN", "program": "our DFT code", "energy_above_hull_meV_per_atom": 0, "magnetic_order": "none"}, "notes_on_the_results": {"notes": ["Charges from +1 to −1 were calculated, in a supercell of 48 atoms whose images lie 13.2 Å apart. There, at one mean-value k-point, away from Γ, VASP relaxed eleven defect structures with PBEsol, and then, with r²SCAN, the best at each charge that the defect held. A relaxation stops, often at its first step in the second functional, once it is predicted to gain under 4 meV more in the first or 8 meV in the second, and that gain is counted. One that runs out of steps may have up to 50 meV left. The size correction (after Kumagai and Oba) uses a static permittivity of 25 to 38 by axis, from our DFT code's perturbation theory with r²SCAN. That functional gives this crystal a direct gap of only 0.19 eV, so the permittivity is a rough one, from a coarse k-mesh that avoids the points of high symmetry.", "VASP then ran HSE06 on two of the defect's structures and on the perfect cell, with the atoms held. Those are the states that were stable in r²SCAN or might become so, and the hybrid hasn't tested any other charge. The valence-band top is the perfect cell's highest level, moved by r²SCAN's step from its k-point to the true top, and the gap of 0.3 eV is HSE06's by our DFT code.", "As the Fermi level rises through the gap, the defect's charge goes from +1 to 0. (+1/0) is shallow: no deeper state of its electron was found, and a hydrogen-like model with a calculated band mass of 0.28 free-electron masses binds it by under 0.01 eV. No negative state was found to be stable in the gap.", "Counting from the valence-band top, the study from r²SCAN's energies, in the same gap, has (+1/0) shallow, under 0.01 eV from the conduction-band bottom by a hydrogen-like model.", "At a charge of +1, it has 5 Ba at 2.73 to 2.93 Å, where Ge had 7 Ba at 3.33 to 3.61 Å (of which 2 Ba are now 4.40 Å away), and lies 0.6 Å off the site, and one Ba atom has moved 1.0 Å towards the defect's site.", "At a charge of −1 the extra electrons spread widely from each of the search's usual starting structures that settled in PBEsol, whose conduction band lies too low. So four distorted starting structures were relaxed again at a k-point where that band lies 0.28 eV higher. The lowest structure that kept those electrons localised gave no such state back at the usual k-point, with its atoms held. A DX centre isn't ruled out.", "The remaining notes are on the crystal's structure and ground state.", "In r²SCAN, a gap as narrow as this crystal's is often half the real one, or less."]}, "run_times": {"this_property": ["Our DFT code, r²SCAN single point, 2 runs (12 atoms): 12 s (24 k-points) and 19 s (90 k-points) on 4 vCPUs (AMD EPYC).", "Our DFT code, HSE06 single point with band energies, 2 runs (12 atoms, 32 k-points): 1.9 min (bands at 2 k-points) and 2.0 min (bands at 4 k-points) on 32 vCPUs (AMD EPYC).", "Our DFT code, r²SCAN single point with band energies (12 atoms, 54 k-points, bands at 4 k-points): 17 s on 4 vCPUs (AMD EPYC).", "Our DFT code, r²SCAN DFPT permittivity and Born charges with their ground state (12 atoms, 24 k-points): 3.1 min on 16 vCPUs (AMD EPYC).", "Our DFT code, r²SCAN DFPT Γ-point phonons with their ground state (12 atoms, 24 k-points): 9.8 min on 16 vCPUs (AMD EPYC).", "pydefect, finite-size charge corrections, 12 runs: 2 to 3 s each on 4 vCPUs (AMD EPYC), summing to 29 s.", "Its runs, timed or not, include those on the perfect crystal, and the semilocal search for the defect's structures."]}}